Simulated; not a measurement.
{"formula": "Pd6Ga2Al", "space_group": "P4_2/mnm", "property": "relaxed structure and formation energy", "method": {"name": "r²SCAN", "program": "dft", "known_error": "On alloys and other crystals with few anions or none in our tests, it missed measured formation enthalpies by 0.05 eV per atom and volumes by 1.5% on average. Its competing phases and elements may have used any of our builds. Put on one zero, their energies agreed within 0.13 meV per atom in nine of ten, but about one magnetic run in fifty ended in another state."}, "notes": ["A learned potential took the relaxation's first steps, and DFT finished it. No distortion of lower symmetry was looked for, except any that an order of spins or orbitals brings, so the crystal may be unstable against one.", "The hull is built from a list of measured and predicted phases of these elements, in the same method. Most of those were relaxed by a learned potential and then loosely by DFT, which in a few left the potential's cell as it was.", "In our tests the cohesive energies of 22 transition metals missed by 0.4 eV per atom on average, and a compound carries its elements' errors in proportion.", "The states at the Fermi level are averaged over about 0.1 eV.", "A label such as Pd1 counts that element's sites, in the structure's order.", "The formation energy is relative to fcc Pd (ferromagnetic in r²SCAN, unlike the real metal; the moments lower that metal by about 10 meV per Pd atom), α-Ga and fcc Al.", "Our list of phases has no other structure of this formula, so none was compared."], "values": {"formation_energy_eV_per_atom": -0.662, "energy_above_hull_meV_per_atom": 44, "cohesive_energy_eV_per_atom": 4.43, "band_gap_eV": 0.0, "states_at_fermi_level_per_eV_per_atom": 0.31, "unenhanced_sommerfeld_coefficient_mJ_per_K2_per_mol_of_atoms": 0.73, "density_g_per_cm3": 10.28, "volume_Å3_per_atom": 14.45, "magnetic_order": "none", "dimensions_of_bonding": 3, "is_polar": false, "nearest_neighbours_Å": {"Pd–Al": 2.5, "Pd–Ga": 2.59}, "neighbours": {"Pd1": "2 Al at 2.50 Å, 4 Ga (2 at 2.67 and 2 at 2.82 Å) and 7 Pd (2 at 2.80, 4 at 2.83 and 1 at 2.87 Å)", "Pd2": "1 Al at 2.55 Å, 3 Ga (1 at 2.59 and 2 at 2.66 Å) and 8 Pd (1 at 2.80, 2 at 2.83 and 5 at 2.90 Å)", "Ga": "10 Pd at 2.59 to 2.82 Å", "Al": "8 Pd (4 at 2.50 and 4 at 2.55 Å) [cube]"}, "shortest_distances_of_other_pairs_Å": {"Ga–Al": 3.05}, "lowest_mixture_of_other_formulas": [{"formula": "Pd2Ga", "space_group": "Pnma", "share_of_atoms": 0.667, "formation_energy_eV_per_atom": -0.645, "structure_is_from": "the Materials Project"}, {"formula": "Pd2Al", "space_group": "Pnma", "share_of_atoms": 0.333, "formation_energy_eV_per_atom": -0.828, "structure_is_from": "the Materials Project"}], "energy_above_that_mixture_meV_per_atom": 44}, "structure": {"cell": {"a": 7.962, "c": 4.103}, "sites": [["Pd", "4f", 0.3726, 0.3726, 0], ["Pd", "8i", 0.0249, 0.3197, 0], ["Ga", "4g", 0.2999, 0.7001, 0], ["Al", "2a", 0, 0, 0]], "relaxed_in": "r²SCAN", "before_relaxation": {"source": "a calculated one from the Alexandria database", "space_group": "P4_2/mnm", "cell": {"a": 8.022, "c": 4.161}, "sites": [["Pd", "4f", 0.3732, 0.3732, 0], ["Pd", "8i", 0.0253, 0.3195, 0], ["Ga", "4g", 0.2989, 0.7011, 0], ["Al", "2a", 0, 0, 0]]}}, "notes_on_the_results": {"notes": ["No lower state came from starting with parallel spins."]}, "run_times": {"relaxation_and_ground_state": ["The learned potential PET-MAD, first guess at the structure, which DFT may not use (18 atoms): 9 s on 4 vCPUs (AMD EPYC).", "r²SCAN single point, 5 runs (18 atoms): from 11 s (160 k-points, light settings) to 31 s (32 k-points, spin-polarised) on 4 vCPUs, summing to 1.8 min.", "r²SCAN relaxation (18 atoms, 160 k-points, 6 steps): 20 s on 16 vCPUs (Intel Xeon).", "r²SCAN single point with band energies (18 atoms, 180 k-points, bands at 108 k-points): 26 s on 16 vCPUs (Intel Xeon).", "Together these used 20 vCPU-minutes."]}}